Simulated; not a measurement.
{"formula": "Sr3MnSb2O9", "space_group": "P-3m1", "property": "Mössbauer parameters", "of": {"nucleus": "121Sb"}, "method": {"name": "r²SCAN", "program": "dft", "known_error": "In our tests its isomer shifts missed 16 measured ones by 0.5 mm/s on average, and its quadrupole couplings missed 83 measured ones of various elements, three of them Sb's, by 10% in the median."}, "notes": ["The parameters are for atoms at rest. Velocities are for the γ ray of 37.13 keV. They are calculated without the U, on the structure and in the magnetic order that r²SCAN+U gave. The coupling is eQVzz, for the ground level's tabulated quadrupole moment Q of −543 mb (Stone, IAEA, INDC(NDS)-0833, 2021).", "The hyperfine field rests on the calculated magnetic order, leaves out its orbital and dipolar parts, and isn't given as a value. At Sb in Pd₂MnSb it was 15% too large (Phys. Rev. C 13, OSTI 7362589).", "The isomer shift is against InSb, from the density at the nucleus by a straight line that is fitted to the measured shifts of 16 sites. In our tests that line put InSb itself at +0.47 mm/s, and not at zero. How well it ranks similar crystals hasn't been tested.", "Spin–orbit coupling is left out, which can move the gradients at and beside Sb. In our tests it moved some heavy elements' by next to nothing, and Bi's in Bi₂Se₃ by over half.", "The gradients are those of the magnetic state, whose order, uneven filling of the orbitals or slight distortion can give a site a gradient or an asymmetry that the structure's symmetry forbids.", "The remaining notes are on the crystal's structure and ground state.", "A non-collinear magnetic order, of which none was calculated, may be lower.", "r²SCAN+U can choose the wrong magnetic order, or give one to a crystal that really has none."], "caution": "The crystal's structure or ground state is in some doubt; see the notes after the results.", "values": {"sites": {"Sb": {"isomer_shift_mm_per_s": 7.33, "quadrupole_coupling_mm_per_s": -2.04, "Vzz_1e21_V_per_m2": 4.65, "asymmetry": 0.01, "Vzz_axis": "along c", "contact_hyperfine_field_T": null}}}, "structure": {"cell": {"a": 5.695, "c": 7.021}, "sites": [["Sr", "1a", 0, 0, 0], ["Sr", "2d", "1/3", "2/3", 0.3489], ["Mn", "1b", 0, 0, 0.5], ["Sb", "2d", "1/3", "2/3", 0.8303], ["O", "3e", 0.5, 0, 0], ["O", "6i", 0.1704, 0.8296, 0.6778]], "relaxed_in": "r²SCAN+U (U = 1.7 eV on Mn)", "starting_structure": "a calculated one from the Alexandria database"}, "ground_state": {"method": "r²SCAN+U", "program": "dft", "energy_above_hull_meV_per_atom": 26, "magnetic_order": "antiferromagnetic"}, "notes_on_the_results": {"notes": ["At Sb the calculation gives a contact hyperfine field of size 28.2 T.", "By Löwdin's projections, Sb's valence shell holds 0.94 s and 1.78 p electrons, of which the p orbital along the axis of Vzz holds 0.59 electrons, and the two across it 0.60 each on average. These counts move charge from anions to cations, so they compare only between sites with like neighbours, and to about 0.03 electron. In our tests an imbalance of under 0.2 electron followed the gradient poorly. In a few test crystals an s electron was worth about −19 mm/s of shift, and a p electron +1.", "The remaining notes are on the crystal's structure and ground state.", "The electrons with a U may settle in several states, and this is the lowest that a search found in this cell.", "The crystal comes out as a metal with its U, which suits insulators: a U favours moments, and an order of charges or orbitals that would open a gap can be missed."]}, "run_times": {"this_property": ["r²SCAN single point, 3 runs (30 atoms, spin-polarised): from 20 s (24 k-points) to 1.9 min (240 k-points) on 16 vCPUs (AMD EPYC), summing to 3.9 min.", "r²SCAN single point with electric field gradients, 2 runs (30 atoms, spin-polarised): 64 s (135 k-points) and 2.2 min (288 k-points) on 16 vCPUs (AMD EPYC).", "Together these used 1.9 vCPU-hours."]}}